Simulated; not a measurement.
{"formula": "Rb2CuVI6", "space_group": "C2", "property": "orbital make-up of the electronic states", "method": {"name": "r²SCAN+U+rVV10 (U = 1 eV on V), with Löwdin's projections of the states", "program": "our DFT code", "known_error": "In our tests on eleven compounds of Cr to Ni, VASP's U, which acts on other orbitals than our DFT code's, gave the d states 1 to 9 points more of the valence edge, in one made the lowest empty state another band's, and moved the d states' centre up by up to 0.4 eV and the anion's p down by up to 0.6 in the five where those were compared, while another choice of orbitals often changes a share by 10 to 60% of itself."}, "notes": ["Our DFT code projects the states on free atoms' orbitals, made orthogonal by Löwdin's method, and our own script averages over energy, so counts and shares are approximate.", "A shell's centre is the mean energy of the middle 80% of its filled states, over all its element's atoms, and its marks are the means around their 10% and 90% points. Its count includes its share of the bonds, so a formally empty shell has one too.", "Energies are from the valence-band top, and states are counted down to −12 eV, or −17 for Rb 4p, V 3d and I 5p. A shell may have gaps between its marks, so its centre is a mean and needn't be a level. Weight in a distant band can pull a mark far out, and the centre too.", "The U lowers the filled states of the shell that it acts on and raises the empty ones, so these figures depend on its size.", "The shares of the highest filled and the lowest empty state are means over any states that are degenerate with them. Those within 0.3 eV can differ, since a flatter band nearby can outweigh that state.", "The rest of the states lies in shells that aren't named, such as most elements' outer s, or in no orbital, as between the atoms. Most metals' empty p shells aren't projected on, so their neighbours' counts and shares take in part of that weight.", "These states are calculated without spin–orbit coupling, which would split I 5p and Rb 4p.", "The remaining notes are on the crystal's structure and ground state.", "r²SCAN binds monovalent Cu in halides too weakly against divalent Cu and the metal, by 0.3 to 0.5 eV for each Cu atom in our tests against measurement. So it makes the real CuCl, CuBr and CuI unstable, and halides with less Cu too stable.", "In our tests on five chlorides and bromides, the gap in r²SCAN with a U was up to 1.5 eV too narrow.", "With spin–orbit coupling a gap in r²SCAN+U+rVV10 is usually too narrow, so it needn't be nearer the real one than the gap without.", "r²SCAN+U+rVV10 can choose the wrong magnetic order, or give one to a crystal that really has none."], "caution": "The crystal's structure or ground state is in some doubt; see the notes after the results.", "structure": {"cell": {"a": 12.877, "b": 8.519, "c": 8.64, "beta": 130.08}, "sites": [["Rb", "4c", 0.2491, 0, 0.7725], ["Cu", "2a", 0, 0.1355, 0], ["V", "2b", 0, 0.509, 0.5], ["I", "4c", 0.0366, 0.726, 0.3126], ["I", "4c", 0.0377, 0.2583, 0.3077], ["I", "4c", 0.2237, 0.9725, 0.1717]], "relaxed_in": "r²SCAN+U+rVV10 (U = 1 eV on V)", "starting_structure": "a calculated one from the Alexandria database"}, "values": {"filled_shells": {"Rb 4p": {"electrons_per_atom": 6.0, "centre_eV": -10.77, "lower_mark_eV": -10.8, "upper_mark_eV": -10.7}, "Cu 3d": {"electrons_per_atom": 9.8, "centre_eV": -1.28, "lower_mark_eV": -2.8, "upper_mark_eV": -0.4}, "V 3d": {"electrons_per_atom": 3.6, "centre_eV": -1.95, "lower_mark_eV": -3.5, "upper_mark_eV": -0.6}, "I 5p": {"electrons_per_atom": 5.5, "centre_eV": -2.19, "lower_mark_eV": -3.8, "upper_mark_eV": -0.7}}, "shares_within_0.3_eV_of_the_valence_band_top_percent": {"I 5p": 54, "Cu 3d": 38, "V 3d": 5, "the rest": 3}, "shares_within_0.3_eV_of_the_conduction_band_bottom_percent": {"V 3d": 74, "I 5p": 20, "Cu 3d": 3, "the rest": 2}, "shares_of_the_highest_filled_state_percent": {"I 5p": 58, "Cu 3d": 38, "V 3d": 1, "the rest": 3}, "shares_of_the_lowest_empty_state_percent": {"V 3d": 69, "I 5p": 24, "Cu 3d": 4, "the rest": 2}, "other_spins_edge_below_the_valence_band_top_eV": 0.08, "other_spins_edge_above_the_conduction_band_bottom_eV": 1.61, "top_and_bottom_have_opposite_spins": false}, "ground_state": {"method": "r²SCAN+U+rVV10", "program": "our DFT code", "energy_above_hull_meV_per_atom": 52, "magnetic_order": "ferromagnetic", "kind_of_order_is_decided_in_this_method": false}, "notes_on_the_results": {"notes": ["The highest energy at which Rb 4p holds most of the states is −10.68 eV, and the next band begins 5.40 eV above that.", "The remaining notes are on the crystal's structure and ground state.", "The magnetic order is undecided, since the lowest states are too close to rank with confidence.", "The gap depends on the order: in r²SCAN+U+rVV10 and on the same k-points, another state, with opposed spins and no net moment, has a gap that is 0.08 eV wider.", "The electrons with a U may settle in several states, and this is the lowest that a search found in this cell."]}, "run_times": {"this_property": ["Our DFT code, r²SCAN+U+rVV10 single point with density of states (10 atoms, 5×5×5 k-mesh, 9×9×9 k-mesh for the density of states, spin-polarised): 5.0 min on 16 vCPUs (Intel Xeon)."]}}